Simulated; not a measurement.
{"formula": "C5H11KO8S", "space_group": "P2_1", "property": "refractive index and optical absorption", "method": {"name": "r²SCAN+rVV10 by independent particles, moved to HSE06's gap, without excitons, local fields, phonons or spin–orbit coupling", "program": "dft", "known_error": "In our tests on 54 crystals with direct gaps over 1.2 eV, it missed the refractive index measured below the gap by 3% on average, while Abbe numbers were about a quarter too high, and absorption near the edge was often only half the measured."}, "notes": ["The onsets share the error of HSE06's gap. In our tests on 19 crystals other than halides to which it gave over 6 eV, HSE06 missed the measured gap, mostly an edge of absorption, by 0.65 eV on average, and was usually too narrow.", "The remaining notes are on the crystal's structure and ground state.", "The gap in r²SCAN+rVV10 is typically 20 to 30% too narrow, by our tests."], "values": {"refractive_index_at_long_wavelengths": 1.6, "electronic_permittivity": 2.56, "refractive_index_at_589_nm": 1.61, "refractive_index_at_589_nm_by_polarisation": {"nearly perpendicular to the ab plane": 1.6, "along b": 1.61, "at 10° from a": 1.62}, "birefringence_at_long_wavelengths": 0.017, "birefringence_at_589_nm": 0.017, "abbe_number": 78, "onset_of_direct_absorption_at_1_per_μm_eV": 7.63, "onset_above_band_gap_eV": 0.48, "onset_of_direct_absorption_at_10_per_μm_eV": 8.51, "direct_absorption_at_589_nm_per_μm": 0, "efficiency_of_an_ideal_solar_cell_0.5_μm_thick_by_direct_absorption_percent": 0.0}, "structure": {"cell": {"a": 5.302, "b": 8.932, "c": 9.626, "beta": 103.32}, "sites": [["K", "2a", -0.0019, 0.0003, 0.4351], ["H", "2a", 0.0635, 0.2718, 0.076], ["H", "2a", 0.0378, 0.5468, 0.9057], ["H", "2a", 0.107, 0.2365, 0.7534], ["H", "2a", 0.1267, 0.9679, 0.8098], ["H", "2a", 0.1631, 0.2723, 0.3131], ["H", "2a", 0.2111, 0.6175, 0.1597], ["H", "2a", 0.4133, 0.0225, 0.1283], ["H", "2a", 0.4477, 0.9327, 0.6758], ["H", "2a", 0.4255, 0.4021, 0.1401], ["H", "2a", 0.4558, 0.6852, 0.6397], ["H", "2a", 0.5116, 0.7899, 0.063], ["C", "2a", 0.1387, 0.7588, 0.9168], ["C", "2a", 0.173, 0.8515, 0.7889], ["C", "2a", 0.2194, 0.7385, 0.1799], ["C", "2a", 0.308, 0.817, 0.0581], ["C", "2a", 0.4451, 0.8562, 0.7641], ["O", "2a", 0.0007, 0.7991, 0.6618], ["O", "2a", 0.0193, 0.2992, 0.8117], ["O", "2a", 0.1903, 0.6052, 0.8985], ["O", "2a", 0.2698, 0.9742, 0.0622], ["O", "2a", 0.305, 0.6893, 0.451], ["O", "2a", 0.3166, 0.1796, 0.6529], ["O", "2a", 0.4522, 0.2145, 0.264], ["O", "2a", 0.4829, 0.9198, 0.378], ["S", "2a", 0.4429, 0.7594, 0.3524]], "relaxed_in": "r²SCAN+rVV10", "starting_structure": "a measured one from the Crystallography Open Database"}, "ground_state": {"method": "r²SCAN+rVV10", "program": "dft", "energy_above_hull_meV_per_atom": 177, "magnetic_order": "none"}, "notes_on_the_results": {"notes": ["Every transition is moved up by 1.25 eV, which makes the least direct gap 7.15 eV, as in HSE06. That is also its band gap, to within 0.02 eV.", "The transition across r²SCAN+rVV10's least direct gap, at Γ, is weak: its Kane energy 2|p|²/m is 0.17 eV, as a mean over polarisations. The first transition at that point whose mean Kane energy is 1 eV or more lies 2.04 eV higher.", "Direct absorption that is under 1 per μm, but can still matter in a thick piece, begins at the least direct gap of 7.15 eV.", "Some polarisation reaches 1 per μm at 7.23 eV, and at 7.77 eV all of them do, a spread of 0.54 eV. The first polarisation lies nearly perpendicular to the ab plane and the last at 4° from a, 84° apart.", "Up to 14 eV, the mean ε₂, smoothed, has a peak of 2.5 at 10.8 eV."]}, "run_times": {"this_property": ["HSE06 single point with band energies (52 atoms, 16 k-points, bands at 5 k-points): 71 s on 16 vCPUs (AMD EPYC).", "r²SCAN+rVV10 single point with independent-particle optics, 2 runs (52 atoms, 54 k-points): 42 s (1 k-point for the optics, 86 empty bands) and 10 min (122 empty bands) on 16 vCPUs (AMD EPYC).", "Together these used 3.2 vCPU-hours."]}}